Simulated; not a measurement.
{"formula": "K2NdIO6", "space_group": "Fm-3m", "property": "relaxed structure and formation energy", "method": {"name": "r²SCAN", "program": "our DFT code", "known_error": "On compounds of trivalent lanthanides with 4f in the core in our tests, it missed measured volumes by 1.5% and five formation enthalpies by 0.1 eV per atom on average. Its competing phases and elements may have used any of our builds. Put on one zero, their energies agreed within 0.13 meV per atom in nine of ten, but about one magnetic run in fifty ended in another state."}, "notes": ["A learned potential took the relaxation's first steps, and DFT finished it. No distortion of lower symmetry was looked for, except any that an order of spins or orbitals brings, so the crystal may be unstable against one.", "The values with spin–orbit coupling rest on a further run, with no atom moved. All the others leave it out.", "The hull is built from a list of measured and predicted phases of these elements, in the same method. Most of those were relaxed by a learned potential and then loosely by DFT, which in a few left the potential's cell as it was.", "Our list of phases has no other structure of this formula, so none was compared.", "Nd is calculated as trivalent, with its 4f electrons held in the core, so their moment and levels are left out. Its PAW file is pslibrary's, regenerated with an added f projector that was set by agreement with VASP.", "Holding 4f in the core leaves false steps in formation energy from one lanthanide to the next. In our tests against measurement, and relative to La₂O₃, the sesquioxides in plain r²SCAN are bound too weakly by 0.4 eV for each Pr, 0.25 for Nd and 0.1 for Sm, and too strongly by up to 0.1 for Tb to Er and 0.2 for Tm. Gd's and Lu's, with 4f in the valence, are 0.15 and 0.2 too weak on that scale. The steps are smaller in alloys. The energy above the hull mostly cancels these steps. A frozen 4f shell overstates the lanthanides' contraction. In our r²SCAN tests against measured cells, insulators' volumes were typically 2% too large with Pr or Nd and 1 to 2% too small with Dy to Tm, against 0.5% too large with Y, La or Lu.", "The gap in r²SCAN is usually too narrow, but the 4f levels that are left out, above all Pr's and Tb's, can really lie inside a wide gap, and make the real one narrower still.", "Its values with spin–orbit coupling are our DFT code's without it, plus the changes that VASP finds in r²SCAN, since our DFT code can't add it with our PAW files that hold 4f electrons in the core."], "values": {"formation_energy_eV_per_atom": -1.834, "energy_above_hull_meV_per_atom": 0, "band_gap_eV": 3.09, "gap_is_direct": false, "least_direct_gap_eV": 3.12, "density_g_per_cm3": 4.97, "volume_Å3_per_atom": 14.89, "magnetic_order_without_4f_moments": "none", "formation_energy_with_spin_orbit_eV_per_atom": -1.825, "band_gap_with_spin_orbit_eV": 3.09, "least_direct_gap_with_spin_orbit_eV": 3.12, "dimensions_of_bonding": 3, "is_polar": false, "nearest_neighbours_Å": {"I–O": 1.88, "Nd–O": 2.33, "K–O": 2.98}, "neighbours": {"K": "12 O at 2.98 Å [KO₁₂ cuboctahedron]", "Nd": "6 O at 2.33 Å [NdO₆ octahedron]", "I": "6 O at 1.88 Å [IO₆ octahedron]", "O": "1 I at 1.88 Å, 1 Nd at 2.33 Å and 4 K at 2.98 Å"}, "shortest_distances_of_other_pairs_Å": {"K–Nd": 3.64}, "lowest_mixture_of_other_formulas": [{"formula": "K3IO5", "space_group": "P3_121", "share_of_atoms": 0.6, "formation_energy_eV_per_atom": -1.256, "structure_is_by_analogy": true}, {"formula": "Nd3IO8", "space_group": "Cmcm", "share_of_atoms": 0.4, "formation_energy_eV_per_atom": -2.563, "structure_is_by_analogy": true}], "energy_above_that_mixture_meV_per_atom": -55}, "structure": {"cell": {"a": 8.413}, "sites": [["K", "8c", 0.25, 0.25, 0.25], ["Nd", "4a", 0, 0, 0], ["I", "4b", 0.5, 0.5, 0.5], ["O", "24e", 0.2765, 0, 0]], "relaxed_in": "r²SCAN", "before_relaxation": {"source": "a calculated one from the Alexandria database", "space_group": "Fm-3m", "cell": {"a": 8.489}, "sites": [["K", "8c", 0.25, 0.25, 0.25], ["Nd", "4a", 0, 0, 0], ["I", "4b", 0.5, 0.5, 0.5], ["O", "24e", 0.2754, 0, 0]]}}, "notes_on_the_results": {"notes": ["Through its 6 O, Nd shares corners with 6 I. Through its 6 O, I shares corners with 6 Nd. That count leaves out K.", "The formation energy is relative to bcc K, double hcp Nd, solid I₂ and O₂ molecules.", "The relaxed crystal is itself among the listed phases, one from Alexandria.", "No moments survive from a start with parallel spins.", "The band gap is indirect, from Γ to X. The least direct gap lies at X.", "In VASP's r²SCAN, the gap with spin–orbit coupling is 3.04 eV, against 3.05 eV without it."]}, "run_times": {"relaxation_and_ground_state": ["The learned potential PET-OMat, first guess at the structure, which DFT may not use (10 atoms): 13 s on 4 vCPUs (AMD EPYC).", "Our DFT code, r²SCAN single point, 2 runs (10 atoms): 8 s (7×7×7 k-mesh) and 9 s (4×4×4 k-mesh, spin-polarised) on 4 vCPUs (Intel Xeon).", "Our DFT code, r²SCAN relaxation (10 atoms, 4×4×4 k-mesh, 5 steps): 10 s on 4 vCPUs (Intel Xeon).", "Our DFT code, r²SCAN single point with band energies, 2 runs (10 atoms, 4×4×4 k-mesh): 7 s (bands at 12 k-points) and 9 s (bands at 33 k-points) on 4 vCPUs (Intel Xeon)."]}}